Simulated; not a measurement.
{"formula": "Rb2LiVCl6", "space_group": "C2/m", "property": "electronic permittivity and Born charges", "method": {"name": "HSE06 perturbation theory, with the ions held, on the structure from r²SCAN+U (U = 1 eV on V), in its magnetic order", "program": "dft", "known_error": "In our tests of HSE06 on 15 magnetic insulators, beside four in which it gave no value or didn't finish, the electronic permittivity was typically 6% from the measured one, and no crystal's mean error was much over 10%, except in two compounds of Eu, whose values were 20 and 51% too high."}, "notes": ["The indices and the reflectance, at normal incidence, hold well below the gap and above the vibrations, and the polarisability is by Clausius and Mossotti's relation. A single permittivity is a mean over directions, and the single index and the reflectance follow from the mean electronic permittivity. The principal indices are listed lowest first, and the birefringence is their spread.", "Tensors have x along a and y in the plane of a and b, and a Born tensor is that of the atom at its site's listed position, with a row for each direction of the field. An element's sites are numbered in the structure's order.", "The structure's stability wasn't tested in HSE06.", "The remaining notes are on the crystal's structure and ground state.", "In our tests on five chlorides and bromides, the gap in r²SCAN with a U was up to 1.5 eV too narrow.", "r²SCAN+U can choose the wrong magnetic order, or give one to a crystal that really has none.", "With a U, an order of the d orbitals can distort a crystal far more than it really does."], "caution": "Some of these results are doubtful; see the notes after them.", "structure": {"cell": {"a": 12.209, "b": 7.045, "c": 12.38, "beta": 109.17}, "sites": [["Rb", "4i", 0.1258, 0, 0.3775], ["Rb", "4i", 0.2916, 0, 0.8728], ["Li", "4i", 0.4132, 0, 0.2381], ["V", "2a", 0, 0, 0], ["V", "2d", 0, 0.5, 0.5], ["Cl", "4i", 0.1986, 0, 0.1208], ["Cl", "4i", 0.382, 0, 0.6219], ["Cl", "8j", 0.042, 0.2407, 0.8826], ["Cl", "8j", 0.1189, 0.2621, 0.6203]], "relaxed_in": "r²SCAN+U (U = 1 eV on V)", "starting_structure": "a calculated one from the Materials Cloud three-dimensional crystals database, as copied in the data set Massive Atomic Diversity"}, "values": {"electronic_permittivity": 2.9, "refractive_index": 1.7, "principal_refractive_indices": [1.698, 1.701, 1.709], "birefringence": 0.011, "reflectance_below_the_gap": 0.068, "electronic_polarisability_Å3_per_formula_unit": 23.3, "electronic_permittivity_tensor": [[2.88, 0, 0.01], [0, 2.89, 0], [0.01, 0, 2.92]], "born_charges_e": [{"site": "Rb1", "mean": 1.27, "tensor": [[1.28, 0, 0], [0, 1.29, 0], [-0.01, 0, 1.25]]}, {"site": "Rb2", "mean": 1.32, "tensor": [[1.36, 0, 0], [0, 1.37, 0], [0, 0, 1.24]]}, {"site": "Li", "mean": 1.3, "tensor": [[1.18, 0, 0], [0, 1.18, 0], [0.01, 0, 1.54]]}, {"site": "V1", "mean": 3.16, "tensor": [[3.28, 0, 0], [0, 3.2, 0], [-0.02, 0, 3.01]]}, {"site": "V2", "mean": 2.87, "tensor": [[2.78, 0, 0.08], [0, 2.81, 0], [0.09, 0, 3.02]]}, {"site": "Cl1", "mean": -1.19, "tensor": [[-1.69, 0, -0.68], [0, -0.69, 0], [-0.61, 0, -1.2]]}, {"site": "Cl2", "mean": -1.11, "tensor": [[-1.38, 0, 0.45], [0, -0.72, 0], [0.36, 0, -1.23]]}, {"site": "Cl3", "mean": -1.19, "tensor": [[-0.98, -0.42, 0.34], [-0.39, -1.46, 0.59], [0.31, 0.56, -1.13]]}, {"site": "Cl4", "mean": -1.12, "tensor": [[-0.91, 0.28, -0.25], [0.26, -1.26, 0.42], [-0.2, 0.36, -1.18]]}]}, "ground_state": {"method": "r²SCAN+U", "program": "dft", "energy_above_hull_meV_per_atom": 0, "magnetic_order": "ferromagnetic", "kind_of_order_is_decided_in_this_method": false}, "notes_on_the_results": {"notes": ["Where the gap without exact exchange is narrow or closed, as it is here, HSE06's electronic permittivity can be far off.", "The remaining notes are on the crystal's structure and ground state.", "The crystal's structure is within 0.1 Å of space group R-3m.", "The crystal's relaxation began in space group R-3m with 20 atoms in the primitive cell, and didn't keep that symmetry.", "The magnetic order is undecided, since the lowest states are too close to rank with confidence. The spins lie 7.0 Å or more apart and hardly couple, so they would be paramagnetic at all but the lowest temperatures.", "The gap depends on the order: in r²SCAN+U and on the same k-points, another state, with opposed spins and no net moment, has a gap that is 0.10 eV wider."]}, "run_times": {"this_property": ["HSE06 single point (20 atoms, 18 k-points, spin-polarised): 4.9 min on 16 vCPUs (AMD EPYC).", "HSE06 DFPT permittivity and Born charges with their ground state (20 atoms, 18 k-points, further k-points of its own for the field's response, spin-polarised): 5.3 min on 32 vCPUs (AMD EPYC).", "Together these used 4.2 vCPU-hours."]}}